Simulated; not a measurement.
{"formula": "Ta2Co3P", "space_group": "P6_3/mmc", "property": "orbital make-up of the electronic states", "method": {"name": "r²SCAN, with Löwdin's projections of the states", "program": "our DFT code", "known_error": "In our tests on 61 crystals, our DFT code and VASP agreed within 0.05 eV on a centre and 1 point on a share nine times in ten, but another choice of orbitals often changes a share by 10 to 60% of itself, and typically moves a centre by 0.1 eV, or by 0.3 for an early metal's d and 0.7 for a metal's p."}, "notes": ["Our DFT code projects the states on free atoms' orbitals, made orthogonal by Löwdin's method, and our own script averages over energy, so counts and shares are approximate.", "A shell's centre is the mean energy of the middle 80% of its filled states, over all its element's atoms, and its marks are the means around their 10% and 90% points. Its count includes its share of the bonds, so a formally empty shell has one too.", "Energies are from the Fermi level, and states are counted down to −12 eV, or −17 for Ta 5d and P 3p. A shell may have gaps between its marks, so its centre is a mean and needn't be a level. Weight in a distant band can pull a mark far out, and the centre too.", "Densities of states are of both spins, and are converged to about 5%, except beside narrow peaks and in dips. Those at the Fermi level are averaged over about 0.1 eV, so beside a steep edge they take in its tail.", "The rest of the states lies in shells that aren't named, such as most elements' outer s, or in no orbital, as between the atoms. Most metals' empty p shells aren't projected on, so their neighbours' counts and shares take in part of that weight.", "These states are calculated without spin–orbit coupling, which would split Ta 5d.", "The remaining notes are on the crystal's structure and ground state.", "r²SCAN puts the magnetic metals Cr, Fe and Co too low in energy beside many of their compounds, so one that has been made can seem unstable, most of all where that element is among its competing phases."], "caution": "The crystal's structure or ground state is in some doubt; see the notes after the results.", "values": {"filled_shells": {"Ta 5d": {"electrons_per_atom": 4.1, "centre_eV": -3.01, "lower_mark_eV": -6.2, "upper_mark_eV": -0.5}, "Co 3d": {"electrons_per_atom": 7.9, "centre_eV": -2.26, "lower_mark_eV": -4.4, "upper_mark_eV": -0.7}, "P 3p": {"electrons_per_atom": 3.7, "centre_eV": -5.92, "lower_mark_eV": -7.9, "upper_mark_eV": -2.2}}, "states_at_the_fermi_level_per_eV_per_atom": 0.71, "mean_states_per_eV_per_atom_in_ranges_from_the_fermi_level": {"−1.5 to 0 eV": 1.16, "−0.3 to 0 eV": 0.79, "0 to 0.3 eV": 0.73, "0 to 1.5 eV": 0.78}, "shares_at_the_fermi_level_percent": {"Co 3d": 46, "Ta 5d": 42, "P 3p": 3, "the rest": 10}, "states_at_the_fermi_level_per_eV_per_atom_of_its_element": {"Ta 5d": 0.9, "Co 3d": 0.65, "P 3p": 0.11}}, "structure": {"cell": {"a": 4.786, "c": 7.404}, "sites": [["Ta", "4f", "1/3", "2/3", 0.0607], ["Co", "6h", 0.8327, 0.6654, 0.25], ["P", "2a", 0, 0, 0]], "relaxed_in": "r²SCAN", "starting_structure": "a calculated one from the Alexandria database"}, "ground_state": {"method": "r²SCAN", "program": "our DFT code", "energy_above_hull_meV_per_atom": 56, "magnetic_order": "ferromagnetic", "kind_of_order_is_decided_in_this_method": false}, "notes_on_the_results": {"notes": ["Within 1.5 eV of the Fermi level the density of states, per eV and atom and averaged over about 0.1 eV, is highest (1.93) at −0.95 eV. It stays above half of that from −1.33 to −0.63 eV. Within 1.5 eV of the Fermi level it is lowest (0.44) at +1.30 eV.", "The remaining notes are on the crystal's structure and ground state.", "The magnetic order is undecided, since the lowest states are too close to rank with confidence. DFT often gives a metal weak moments that the real one lacks, so this one's may not be real."]}, "run_times": {"this_property": ["Our DFT code, r²SCAN single point with density of states (12 atoms, 405 k-points, 2,304-point k-mesh for the density of states, spin-polarised): 31 s on 16 vCPUs (AMD EPYC)."]}}